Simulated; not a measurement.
{"formula": "Ba2Pt6GeSi", "space_group": "C2/m", "property": "orbital make-up of the electronic states", "method": {"name": "r²SCAN, with Löwdin's projections of the states", "program": "our DFT code", "known_error": "In our tests on 61 crystals, our DFT code and VASP agreed within 0.05 eV on a centre and 1 point on a share nine times in ten, but another choice of orbitals often changes a share by 10 to 60% of itself, and typically moves a centre by 0.1 eV, or by 0.3 for an early metal's d and 0.7 for a metal's p."}, "notes": ["Our DFT code projects the states on free atoms' orbitals, made orthogonal by Löwdin's method, and our own script averages over energy, so counts and shares are approximate.", "A shell's centre is the mean energy of the middle 80% of its filled states, over all its element's atoms, and its marks are the means around their 10% and 90% points. Its count includes its share of the bonds, so a formally empty shell has one too.", "Energies are from the Fermi level, and states are counted down to −12 eV, or −17 for Ba 5p, Ge 4s, Ge 4p and Si 3p. A shell may have gaps between its marks, so its centre is a mean and needn't be a level. Weight in a distant band can pull a mark far out, and the centre too.", "Densities of states are of both spins, and are converged to about 5%, except beside narrow peaks and in dips. Those at the Fermi level are averaged over about 0.1 eV, so beside a steep edge they take in its tail.", "The rest of the states lies in shells that aren't named, such as most elements' outer s, or in no orbital, as between the atoms. Most metals' empty p shells aren't projected on, so their neighbours' counts and shares take in part of that weight.", "The empty d shell of Ba is projected on for the shares, and not for the counts.", "The d shell of Ba is wide enough to take in part of the neighbours' states, so its weight at the Fermi level can be too high.", "These states are calculated without spin–orbit coupling, which would split Ba 5p and Pt 5d."], "values": {"filled_shells": {"Ba 5p": {"electrons_per_atom": 6.0, "centre_eV": -13.24, "lower_mark_eV": -13.5, "upper_mark_eV": -12.4}, "Pt 5d": {"electrons_per_atom": 9.2, "centre_eV": -3.17, "lower_mark_eV": -5.3, "upper_mark_eV": -1.5}, "Ge 4s": {"electrons_per_atom": 1.4, "centre_eV": -9.6, "lower_mark_eV": -10.9, "upper_mark_eV": -4.3}, "Ge 4p": {"electrons_per_atom": 3.0, "centre_eV": -3.93, "lower_mark_eV": -7.0, "upper_mark_eV": -1.0}, "Si 3p": {"electrons_per_atom": 2.9, "centre_eV": -4.23, "lower_mark_eV": -7.1, "upper_mark_eV": -1.1}}, "states_at_the_fermi_level_per_eV_per_atom": 0.26, "mean_states_per_eV_per_atom_in_ranges_from_the_fermi_level": {"−1.5 to 0 eV": 0.52, "−0.3 to 0 eV": 0.23, "0 to 0.3 eV": 0.32, "0 to 1.5 eV": 0.38}, "shares_at_the_fermi_level_percent": {"Pt 5d": 41, "Ge 4p": 13, "Si 3p": 11, "Ba 5d": 10, "Ge 4s": 1, "the rest": 24}, "states_at_the_fermi_level_per_eV_per_atom_of_its_element": {"Ba 5d": 0.13, "Pt 5d": 0.18, "Ge 4s": 0.024, "Ge 4p": 0.32, "Si 3p": 0.27}}, "structure": {"cell": {"a": 12.199, "b": 5.698, "c": 7.97, "beta": 129.52}, "sites": [["Ba", "4i", 0.2544, 0, 0.8236], ["Pt", "4i", 0.2517, 0, 0.3551], ["Pt", "8j", 0.039, 0.2486, 0.2968], ["Ge", "2a", 0, 0, 0], ["Si", "2d", 0, 0.5, 0.5]], "relaxed_in": "r²SCAN", "starting_structure": "a calculated one from the Alexandria database"}, "ground_state": {"method": "r²SCAN", "program": "our DFT code", "energy_above_hull_meV_per_atom": 25, "magnetic_order": "none"}, "notes_on_the_results": {"notes": ["Within 1.5 eV of the Fermi level the density of states, per eV and atom and averaged over about 0.1 eV, is highest (1.57) at the lower end of that range. Within 1.5 eV of the Fermi level it is lowest (0.18) at −0.70 eV."]}, "run_times": {"this_property": ["Our DFT code, r²SCAN single point with density of states, 2 runs (10 atoms, 7×7×7 k-mesh, 14×14×14 k-mesh for the density of states): 71 to 73 s each on 16 vCPUs (AMD EPYC).", "Of these, the runs added for the analysis of the shells (methods run: r²SCAN) used 19 vCPU-minutes.", "Of these, the runs added for the analysis of the Fermi level (methods run: r²SCAN) used 19 vCPU-minutes.", "A calculation may also rest on runs that weren't added for it."]}}